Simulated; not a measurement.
{"formula": "Eu2PdZn", "space_group": "Pmc2_1", "property": "relaxed structure and formation energy", "method": {"name": "r²SCAN", "program": "dft", "known_error": "On alloys and other crystals with few anions or none in our tests, it missed measured formation enthalpies by 0.05 eV per atom and volumes by 1.5% on average. Its competing phases and elements may have used any of our builds. Put on one zero, their energies agreed within 0.13 meV per atom in nine of ten, but about one magnetic run in fifty ended in another state."}, "notes": ["A learned potential took the relaxation's first steps, and DFT finished it. No distortion of lower symmetry was looked for, except any that an order of spins or orbitals brings, so the crystal may be unstable against one.", "The hull is built from a list of measured and predicted phases of these elements, in the same method. Most of those were relaxed by a learned potential and then loosely by DFT, which in a few left the potential's cell as it was.", "In our tests the cohesive energies of 22 transition metals missed by 0.4 eV per atom on average, and a compound carries its elements' errors in proportion.", "The states at the Fermi level are averaged over about 0.1 eV.", "A label such as Eu1 counts that element's sites, in the structure's order.", "r²SCAN puts Eu's filled 4f levels too high, which narrows the gap of a compound of divalent Eu or closes it, and its volume can be 5% too small.", "r²SCAN can choose the wrong magnetic order in a metal."], "values": {"formation_energy_eV_per_atom": -0.526, "energy_above_hull_meV_per_atom": 0, "cohesive_energy_eV_per_atom": 3.01, "band_gap_eV": 0.0, "states_at_fermi_level_per_eV_per_atom": 0.64, "unenhanced_sommerfeld_coefficient_mJ_per_K2_per_mol_of_atoms": 1.5, "density_g_per_cm3": 7.51, "volume_Å3_per_atom": 26.3, "magnetic_order": "ferromagnetic", "kind_of_order_is_decided_in_this_method": true, "net_moment_μB_per_formula_unit": 14.64, "dimensions_of_bonding": 3, "is_polar": true, "nearest_neighbours_Å": {"Pd–Zn": 2.61, "Eu–Pd": 3.1, "Eu–Zn": 3.14}, "neighbours": {"Eu1": "3 Pd (1 at 3.10, 1 at 3.14 and 1 at 3.29 Å), 4 Zn (2 at 3.19 and 2 at 3.21 Å) and 6 Eu (2 at 3.82, 2 at 3.89 and 2 at 3.96 Å)", "Eu2": "3 Zn (1 at 3.14, 1 at 3.15 and 1 at 3.31 Å), 4 Pd (2 at 3.19 and 2 at 3.20 Å) and 6 Eu (2 at 3.82, 2 at 3.89 and 2 at 3.96 Å)", "Pd": "2 Zn at 2.61 Å (116° apart) and 7 Eu at 3.10 to 3.29 Å", "Zn": "2 Pd at 2.61 Å (116° apart) and 7 Eu at 3.14 to 3.31 Å"}, "lowest_mixture_of_other_formulas": [{"formula": "Eu3Pd2", "space_group": "R-3", "share_of_atoms": 0.417, "formation_energy_eV_per_atom": -0.626, "structure_is_from": "the Materials Project"}, {"formula": "EuZn", "space_group": "Pm-3m", "share_of_atoms": 0.333, "formation_energy_eV_per_atom": -0.292, "structure_is_from": "the Materials Project"}, {"formula": "EuPdZn", "space_group": "Pnma", "share_of_atoms": 0.25, "formation_energy_eV_per_atom": -0.653, "structure_is_from": "the Materials Project"}], "energy_above_that_mixture_meV_per_atom": -5}, "structure": {"cell": {"a": 4.413, "b": 5.99, "c": 7.962}, "sites": [["Eu", "2a", 0, 0.1345, 0], ["Eu", "2b", 0.5, 0.381, 0.3579], ["Pd", "2a", 0, 0.3516, 0.6468], ["Zn", "2b", 0.5, 0.1345, 0.708]], "relaxed_in": "r²SCAN", "before_relaxation": {"source": "a guess, made by putting other elements into another crystal's structure, and relaxing or resizing it with learned potentials", "space_group": "Pmc2_1", "cell": {"a": 4.417, "b": 6.007, "c": 7.893}, "sites": [["Eu", "2a", 0, 0.1398, 0], ["Eu", "2b", 0.5, 0.3805, 0.3562], ["Pd", "2a", 0, 0.3534, 0.6442], ["Zn", "2b", 0.5, 0.1339, 0.7072]]}}, "notes_on_the_results": {"notes": ["The formation energy is relative to distorted bcc Eu (antiferromagnetic in r²SCAN), fcc Pd (ferromagnetic in r²SCAN, unlike the real metal; the moments lower that metal by about 10 meV per Pd atom) and hcp Zn.", "Learned potentials relaxed some other structures of this formula and put them higher, and DFT didn't calculate them. The nearest is in space group Fm-3m, and is estimated to lie about 70 meV per atom higher.", "The relaxed crystal is itself among the listed phases, one built by analogy with a form of Dy₂PdPt."]}, "run_times": {"relaxation_and_ground_state": ["The learned potential PET-OMat, first guess at the structure, which DFT may not use (8 atoms): 9 s on 4 vCPUs (AMD EPYC).", "r²SCAN single point, 8 runs (8 atoms, spin-polarised): from 34 s (54 k-points) to 65 s (160 k-points, light settings) on 4 vCPUs (Intel Xeon), summing to 6.0 min.", "r²SCAN single point, 16 runs (spin-polarised): from 14 s (16 atoms, 80 k-points, light settings) to 1.7 min (8 atoms, 432 k-points) on 16 vCPUs, summing to 11 min.", "r²SCAN relaxation, 2 runs (spin-polarised): 41 s (8 atoms, 200 k-points, 5 steps) and 73 s (16 atoms, 216 k-points, 4 steps) on 16 vCPUs (Intel Xeon).", "r²SCAN single point with band energies (8 atoms, 432 k-points, bands at 180 k-points, spin-polarised): 1.9 min on 16 vCPUs (Intel Xeon).", "Together these used 4.2 vCPU-hours."]}}